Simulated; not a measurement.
{"material": "amorphous SiO₂/largely crystalline HfO₂ with an oxide layer of 75% Mg and 25% W", "family": "dipole layers between amorphous silica and largely crystalline hafnia", "design": {"dopant": "Mg", "codopant": "W", "share": 25}, "added_cations_1e14_per_cm2": {"Mg": 5.44, "W": 1.81}, "method": "Learned potentials made this structure. NEP89 quenched the two films, and PET-MAD relaxed them, and then, with every mass set to 25 u, melted the middle of the stack at 5000 K, held it at 3200 K for 4.5 ps, cooled it to 1400 K in 9 ps and then to 100 K, and relaxed it. r²SCAN at 500 eV (PAW, Γ point, dipole correction) then relaxed it for up to 12 steps, towards 0.12 eV/Å. Atoms tagged 0 stayed where the potentials put them, and those tagged 2 moved as one body. The undoped stacks' and crystalline oxides' values were calculated beforehand in the DFT code, with the same PAW files. A threshold shift is the vacuum step of a blank, which is the same stack with a layer of HfO₂, less this stack's.", "check_against_measurements": "This method missed its check: for six elements, differences between mean shifts were 0.32 V off, where 0.25 was allowed and predicting no change gives 0.44. That supports a large change's direction, and not its size. The other quantities are unchecked. No measured shift was compared for W.", "limits": "There is no silicon channel, gate metal or fixed charge, and the layer was put at the interface by hand. The potentials have no explicit long-range electrostatics. PET-MAD's energies favour large dipoles more than r²SCAN's do, so it probably exaggerates differences between layers. The slab's free faces can set its gap. The melt's height is fixed by an assumed volume for each oxide, which the added thickness mostly repeats.", "note": "This is one small glass. Its step scatters from glass to glass by 0.6 to 1.2 V, depending on the layer, so only the mean of many is a prediction. A state's shares are as the DFT code divides it among the atoms, and another division would give other shares.", "zero_of_the_shifts": "The blank only adds HfO₂ to HfO₂, which should shift nothing, yet its vacuum step lies 0.26 ± 0.05 V from that of the stack with no layer, for an unknown cause. So the zero of these shifts is unsure by about that much, and those from the blank were mostly more negative than the measured ones. This layer's mean shift is negative from the blank and positive from the stack with no layer, so the calculation doesn't show which way it moves a threshold.", "threshold_shift_of_all_cells_V": {"mean": -0.252, "standard_error": 0.067, "cells": 127, "mean_from_the_stack_with_no_layer": 0.016}, "r2SCAN": {"vacuum_step_hafnia_less_silica_eV": -0.941, "slab_gap_eV": 3.275, "highest_filled_state_shares": {"Si": 0.0, "O": 0.96, "Hf": 0.04, "Mg": 0.0, "W": 0.0}, "lowest_empty_state_shares": {"Si": 0.0, "O": 0.38, "Hf": 0.08, "Mg": 0.0, "W": 0.54}, "threshold_shift_V": -0.326, "largest_force_left_eV_per_angstrom": 0.115, "dopants": {"Mg": {"effective_coordination_number": 4.16, "oxygen_bond_angstrom": 2.05, "share_of_its_oxygens_on_Si": 0.4, "share_of_its_oxygens_on_Hf": 0.75}, "W": {"effective_coordination_number": 4.88, "oxygen_bond_angstrom": 1.856, "share_of_its_oxygens_on_Si": 0.0, "share_of_its_oxygens_on_Hf": 0.9}}, "Si_O_Si_bridges": 43, "oxygens_on_one_Si": 10, "O_O_bonds": 0}, "structure_from_the_learned_potentials": {"cell_angstrom": [10.5, 10.5, 29.0], "elements": "Si O Si O O O O O O Si O O Si O O O Si O O O Si O O O Si O O O O O Si O Si Si Si Si Si Si O O O O O Si Si O O O Si O O Si O Si Si O O Si O Si O O O O Si O O O O O Si O O O O Hf O O O O Hf O O Hf O Hf Hf O O O O O Hf O Hf O Hf O Hf Hf Hf O Hf O Hf O Hf O Hf O O Hf O O Hf O Hf O O O O O O Hf Hf Hf Hf O O O O Hf O O O O O O O O O Hf O O O Mg Mg O O O Mg W Mg O O O Mg W O O O O Mg O", "tags": "11010110011110111000000011111010111100011100100100101001100110111001000112222112122212121111211211121212221122211211221112111221122222221111221211111111111111111111", "positions_angstrom": [[9.364, 3.785, 13.291], [8.683, 2.63, 14.244], [9.562, 9.841, 6.627], [7.562, 6.663, 10.6], [8.583, 8.67, 6.019], [10.474, 2.927, 12.416], [2.208, 1.924, 11.698], [3.155, 3.699, 8.182], [9.185, 4.072, 5.922], [3.278, 5.128, 11.559], [0.996, 9.673, 10.193], [0.086, 7.99, 12.009], [8.181, 7.835, 9.67], [2.905, 9.26, 7.915], [3.733, 9.668, 10.318], [6.082, 3.216, 10.306], [2.461, 9.102, 9.501], [1.441, 1.63, 7.618], [7.373, 2.01, 6.102], [2.531, 6.176, 7.632], [7.741, 3.559, 6.553], [5.068, 5.57, 7.912], [2.299, 7.861, 5.691], [6.284, 1.317, 8.373], [2.561, 1.101, 13.001], [1.036, 2.974, 9.829], [9.783, 7.516, 9.467], [4.055, 3.757, 11.867], [8.756, 0.265, 12.379], [8.574, 0.166, 7.644], [4.067, 7.54, 13.469], [7.752, 3.458, 8.209], [4.734, 9.803, 11.575], [7.052, 2.438, 9.3], [5.651, 3.507, 11.865], [7.762, 0.172, 11.074], [7.122, 0.737, 7.117], [2.515, 6.272, 6.014], [0.587, 4.054, 7.638], [3.962, 0.268, 12.686], [6.144, 10.465, 11.218], [3.625, 5.565, 10.04], [2.121, 0.061, 5.714], [1.067, 1.28, 6.049], [7.564, 5.841, 12.035], [4.037, 5.784, 5.538], [10.129, 0.573, 5.714], [1.96, 7.575, 9.902], [3.575, 5.255, 8.466], [0.416, 9.106, 7.139], [5.922, 2.296, 12.866], [7.108, 8.424, 6.718], [8.639, 4.605, 12.06], [5.492, 5.781, 6.351], [1.964, 9.177, 6.589], [8.234, 9.296, 10.372], [4.922, 8.392, 12.327], [1.657, 3.068, 8.354], [7.347, 8.009, 8.277], [1.196, 3.171, 11.411], [6.178, 5.019, 12.214], [6.373, 9.893, 6.558], [3.587, 6.229, 12.675], [1.721, 4.681, 11.679], [0.472, 8.017, 10.454], [0.985, 2.749, 5.34], [1.237, 5.369, 5.466], [8.05, 1.529, 10.228], [6.233, 7.219, 6.085], [6.572, 4.59, 6.025], [0.334, 4.105, 6.037], [7.834, 6.877, 13.232], [9.043, 5.579, 17.378], [2.388, 8.186, 21.84], [0.625, 3.252, 23.655], [4.136, 7.072, 22.126], [5.882, 5.666, 21.641], [4.214, 7.382, 20.061], [4.108, 2.016, 20.048], [7.641, 0.446, 23.592], [5.653, 8.848, 19.529], [4.132, 3.256, 23.653], [0.631, 0.444, 23.598], [4.13, 1.821, 22.128], [10.063, 0.593, 15.679], [0.636, 7.069, 22.133], [2.271, 3.713, 17.308], [7.628, 3.255, 23.651], [9.012, 0.201, 18.737], [6.36, 5.363, 16.588], [1.088, 9.773, 19.5], [2.413, 1.679, 17.577], [9.379, 4.405, 23.228], [2.407, 7.484, 17.617], [5.752, 3.384, 19.711], [2.375, 0.409, 21.643], [9.676, 9.02, 19.705], [0.899, 3.062, 16.021], [1.462, 1.092, 15.684], [2.378, 4.404, 23.228], [2.453, 8.149, 19.472], [5.88, 2.937, 21.833], [8.437, 0.521, 14.458], [4.129, 5.696, 23.594], [0.626, 1.819, 22.126], [4.143, 8.504, 23.655], [0.279, 6.615, 17.565], [1.645, 9.701, 16.333], [5.882, 4.406, 23.222], [7.636, 8.505, 23.653], [5.887, 8.189, 21.831], [7.437, 6.491, 18.218], [3.715, 9.748, 19.188], [9.38, 5.665, 21.647], [3.303, 8.647, 15.985], [7.541, 2.273, 19.979], [9.39, 9.657, 23.224], [9.39, 8.187, 21.84], [5.96, 7.848, 17.898], [5.045, 7.547, 14.77], [0.535, 7.337, 19.876], [0.641, 8.502, 23.66], [6.542, 10.297, 14.061], [5.134, 1.122, 14.428], [2.41, 0.926, 19.477], [7.632, 1.821, 22.122], [5.889, 9.654, 23.223], [7.683, 7.835, 19.906], [7.459, 0.786, 16.338], [5.884, 0.412, 21.641], [7.628, 5.698, 23.6], [7.636, 7.072, 22.127], [4.133, 0.446, 23.596], [2.378, 2.933, 21.843], [9.385, 0.412, 21.636], [2.373, 5.661, 21.645], [6.784, 5.018, 19.261], [4.261, 10.324, 15.734], [5.682, 2.786, 15.43], [2.756, 8.246, 14.118], [0.63, 5.694, 23.605], [2.388, 9.655, 23.228], [6.415, 0.085, 18.808], [9.379, 2.939, 21.835], [1.278, 0.285, 13.53], [6.887, 8.304, 14.224], [9.725, 6.941, 14.034], [8.869, 2.677, 17.754], [3.038, 1.854, 14.359], [8.804, 8.987, 14.673], [0.078, 9.952, 12.23], [7.668, 1.229, 18.051], [9.501, 3.819, 16.118], [0.75, 1.99, 19.994], [0.283, 7.197, 15.726], [3.64, 4.424, 15.96], [9.54, 2.892, 19.63], [5.266, 3.994, 16.692], [9.796, 4.908, 14.365], [6.155, 2.644, 17.864], [4.242, 4.069, 18.327], [9.493, 8.232, 17.889], [10.185, 9.092, 16.1], [1.082, 4.878, 18.226]]}, "structure_after_r2SCAN": {"cell_angstrom": [10.5, 10.5, 29.0], "elements": "Si O Si O O O O O O Si O O Si O O O Si O O O Si O O O Si O O O O O Si O Si Si Si Si Si Si O O O O O Si Si O O O Si O O Si O Si Si O O Si O Si O O O O Si O O O O O Si O O O O Hf O O O O Hf O O Hf O Hf Hf O O O O O Hf O Hf O Hf O Hf Hf Hf O Hf O Hf O Hf O Hf O O Hf O O Hf O Hf O O O O O O Hf Hf Hf Hf O O O O Hf O O O O O O O O O Hf O O O Mg Mg O O O Mg W Mg O O O Mg W O O O O Mg O", "tags": "11010110011110111000000011111010111100011100100100101001100110111001000112222112122212121111211211121212221122211211221112111221122222221111221211111111111111111111", "positions_angstrom": [[9.522, 3.93, 13.18], [8.777, 2.821, 14.116], [9.562, 9.841, 6.627], [7.63, 6.745, 10.566], [8.583, 8.67, 6.019], [10.622, 2.986, 12.397], [2.404, 2.03, 11.589], [3.155, 3.699, 8.182], [9.185, 4.072, 5.922], [3.379, 5.201, 11.569], [1.061, 9.699, 10.176], [0.163, 8.013, 11.98], [8.259, 7.887, 9.625], [2.905, 9.26, 7.915], [3.808, 9.734, 10.269], [6.083, 3.284, 10.248], [2.525, 9.13, 9.504], [1.441, 1.63, 7.618], [7.373, 2.01, 6.102], [2.531, 6.176, 7.632], [7.741, 3.559, 6.553], [5.068, 5.57, 7.912], [2.299, 7.861, 5.691], [6.284, 1.317, 8.373], [2.759, 1.187, 12.884], [1.036, 3.009, 9.822], [9.859, 7.543, 9.426], [4.188, 3.871, 11.952], [8.906, 0.382, 12.251], [8.574, 0.166, 7.644], [4.222, 7.683, 13.345], [7.752, 3.458, 8.209], [4.877, 9.879, 11.474], [7.047, 2.46, 9.28], [5.773, 3.599, 11.827], [7.893, 0.245, 10.978], [7.122, 0.737, 7.117], [2.515, 6.272, 6.014], [0.587, 4.054, 7.638], [4.155, 0.353, 12.597], [6.273, 10.536, 11.083], [3.69, 5.579, 10.03], [2.121, 0.061, 5.714], [1.067, 1.28, 6.049], [7.705, 5.93, 11.987], [4.037, 5.784, 5.538], [10.129, 0.573, 5.714], [2.04, 7.601, 9.908], [3.575, 5.255, 8.466], [0.416, 9.106, 7.139], [6.127, 2.348, 12.739], [7.108, 8.424, 6.718], [8.816, 4.73, 11.929], [5.492, 5.781, 6.351], [1.964, 9.177, 6.589], [8.364, 9.358, 10.294], [5.105, 8.452, 12.175], [1.657, 3.068, 8.354], [7.347, 8.009, 8.277], [1.322, 3.228, 11.376], [6.341, 5.084, 12.192], [6.373, 9.893, 6.558], [3.677, 6.354, 12.628], [1.829, 4.739, 11.652], [0.54, 8.044, 10.423], [0.985, 2.749, 5.34], [1.237, 5.369, 5.466], [8.129, 1.612, 10.147], [6.233, 7.219, 6.085], [6.572, 4.59, 6.025], [0.334, 4.105, 6.037], [7.99, 6.974, 13.172], [9.322, 5.852, 17.185], [2.683, 8.545, 21.56], [0.92, 3.612, 23.376], [4.432, 7.432, 21.847], [6.178, 6.025, 21.362], [4.512, 7.733, 19.786], [4.384, 2.362, 19.77], [7.936, 0.805, 23.312], [5.939, 9.192, 19.244], [4.428, 3.616, 23.374], [0.926, 0.803, 23.318], [4.426, 2.181, 21.849], [10.24, 0.812, 15.499], [0.932, 7.429, 21.854], [2.526, 4.016, 17.003], [7.924, 3.615, 23.372], [9.228, 0.477, 18.457], [6.669, 5.697, 16.277], [1.354, 10.099, 19.255], [2.664, 1.993, 17.318], [9.674, 4.764, 22.949], [2.673, 7.718, 17.42], [6.015, 3.736, 19.432], [2.67, 0.768, 21.364], [9.949, 9.345, 19.434], [1.138, 3.342, 15.762], [1.626, 1.344, 15.521], [2.674, 4.764, 22.949], [2.734, 8.482, 19.24], [6.176, 3.296, 21.554], [8.599, 0.726, 14.308], [4.424, 6.056, 23.315], [0.922, 2.178, 21.847], [4.438, 8.864, 23.376], [0.562, 6.892, 17.37], [1.877, 9.957, 16.159], [6.177, 4.766, 22.943], [7.932, 8.864, 23.373], [6.182, 8.548, 21.552], [7.718, 6.826, 17.946], [3.981, 10.068, 18.899], [9.675, 6.024, 21.368], [3.517, 8.854, 15.812], [7.833, 2.631, 19.7], [9.685, 10.017, 22.945], [9.686, 8.546, 21.56], [6.272, 8.225, 17.602], [5.195, 7.718, 14.646], [0.818, 7.654, 19.612], [0.937, 8.861, 23.381], [6.726, 10.425, 13.939], [5.349, 1.278, 14.353], [2.694, 1.248, 19.207], [7.927, 2.18, 21.843], [6.185, 10.014, 22.944], [7.957, 8.161, 19.647], [7.584, 1.122, 16.113], [6.179, 0.772, 21.362], [7.923, 6.057, 23.321], [7.932, 7.431, 21.848], [4.429, 0.805, 23.317], [2.673, 3.292, 21.564], [9.68, 0.771, 21.357], [2.668, 6.02, 21.366], [7.02, 5.389, 18.994], [4.524, 10.5, 15.664], [5.8, 3.087, 15.196], [2.951, 8.499, 13.928], [0.926, 6.053, 23.326], [2.683, 10.014, 22.949], [6.635, 0.475, 18.59], [9.674, 3.299, 21.555], [1.452, 0.41, 13.402], [7.079, 8.454, 14.108], [9.945, 7.106, 13.845], [9.18, 2.95, 17.511], [3.242, 1.966, 14.226], [9.042, 9.174, 14.468], [0.192, 9.98, 12.232], [7.913, 1.573, 17.821], [9.753, 4.133, 15.97], [1.044, 2.329, 19.726], [0.559, 7.414, 15.514], [3.888, 4.853, 15.709], [9.855, 3.272, 19.357], [5.519, 4.362, 16.409], [9.99, 5.086, 14.2], [6.475, 3.051, 17.586], [4.502, 4.384, 18.041], [9.749, 8.5, 17.644], [10.447, 9.312, 15.85], [1.32, 5.113, 17.973]]}, "run_times": ["melt and quench of 2 cells with the learned potential PET-MAD, 64 runs (164 atoms): 1,999 to 5,488 s each on 4 vCPUs (AMD EPYC, Intel Xeon).", "r²SCAN relaxation, 128 runs (164 atoms): 104 to 896 s each on 16 vCPUs (AMD EPYC, Intel Xeon).", "HSE06 single point, 4 runs (164 atoms): 408 to 715 s each on 16 vCPUs (AMD EPYC, Intel Xeon)."]}